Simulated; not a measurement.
{"material": "amorphous Si₁O₀.₄₄N₁.₀₄ on Ga₂AsP", "family": "amorphous insulators on silicon, germanium and other cubic channels", "design": {"channel": "Ga2AsP", "host": "Si", "guest": "Si", "share": 0.4, "nitrogen": 0.7}, "what": "one periodic stack of amorphous Si₁O₀.₄₄N₁.₀₄ and Ga₂AsP(001), with two interfaces", "formula": "Ga48As20N72O30P20Si63", "method": "A stack is periodic, with two abrupt interfaces on Ga₂AsP(001), and has no native oxide, interlayer, hydrogen or fixed charge. Both of the channel's faces end in Ga. The insulator has just enough extra anions to take the electrons of the faces' cut bonds. The channel is an unstrained, ordered cell of eight atoms, and not a random alloy. The insulator was melted and quenched between the faces by the learned potential PET-MAD, with every mass set to 25 u, under restraints that keep the channel whole, its back bonds free of anions, the anions apart and the film unpolarised. Then r²SCAN relaxed it for up to about eight steps at one k-point, with the channel's inner planes held, and lined up the two sides by the potentials at their atoms. The insulator's edges are medians over 5 cells of the glass alone, which PET-MAD quenched and r²SCAN relaxed. They are from PBE0 with 1/ε∞ of exact exchange, in one snapshot of PET-MAD's zero-point and 300 K vibrations. The channel's edges are HSE06's at r²SCAN's lattice, with the valence edge raised as spin–orbit coupling raises r²SCAN's. The code is our DFT code, but for the channel's lattice and spin–orbit shift and the glass's ε∞, which are VASP's.", "check_against_measurements": {"summary": "This method failed its check, against internal photoemission from one group on 12 channels and photoemission from seven groups on silicon. Between channels, a change in the insulator's conduction edge over the channel's valence edge was 0.68 eV off (root mean square), where 0.5 was allowed and predicting no change gives 0.70. A change of insulator was 0.69 eV off for electrons, against 0.64, and 0.87 for holes, against 0.92. Without silica, both were about twice as far off as predicting no change. Against internal photoemission, the conduction edges of insulators other than silica lay 0.5 eV too low on silicon, on average, and 0.5 eV too high on germanium. Barriers for holes were 0.7 eV too high on average, and Al₂O₃'s and HfO₂'s on silicon 0.9 to 2.3 eV too high. Nine of the alloy channels weren't compared, SiGe among them. The channel's gap, which the barrier for electrons subtracts, is unchecked, as are the density, the permittivity and the bonds.", "properties": {}}, "caveats": ["The potential feels no long-range field, and it sets where the ions near the interface end up, and so the interface's dipole. Melting eight pairs again in r²SCAN moved their mean barriers by up to 0.7 eV, and the standard errors leave that out.", "A stack has a gap if r²SCAN gives it over 0.3 eV at its one k-point. The others are averaged in, and the mean is unsound if they are the majority.", "By our own rule, a cell is partly crystallised if its cations' strongest Bragg peak is over half a perfect crystal's. Glassy ones have 0.15 to 0.4 of it, and some lie between.", "The hybrid's gaps of these glasses can miss those of real films by about 2 eV either way. Silica's is 9.9 eV against a measured 8.9 (Afanas'ev and Stesmans, 2000)."], "this_stack": {"electron_barrier_ev": 2.71, "hole_barrier_ev": 1.264, "r2scan_gap_at_one_k_point_ev": 0.016}, "mean_of_all_stacks": {"electron_barrier_ev": 2.354, "hole_barrier_ev": 1.619, "percent_with_a_gap": 60.0}, "partly_crystallised": false, "strongest_bragg_peak_of_the_cations": 0.192, "mean_atom_of_the_channel_faces": {"bonds_to_insulator_anions": 1.5, "bonds_to_insulator_cations": 0.188, "bonds_along_the_face": 0.25, "share_with_under_four_bonds": 0.375}, "largest_force_left_ev_angstrom": 0.073, "quench_ps": 13.8, "structure_from_learned_potential": {"lattice_angstrom": [[11.115, 0.0, 0.0], [0.0, 11.115, 0.0], [0.0, 0.0, 31.831]], "sites_fractional": [["Ga", 0.0383, 0.0606, 0.4332], ["Ga", 0.2157, 0.1738, 0.4593], ["Ga", 0.0075, 0.5018, 0.4224], ["Ga", 0.1473, 0.7634, 0.4585], ["Ga", 0.5518, 0.0243, 0.4301], ["Ga", 0.7257, 0.2458, 0.434], ["Ga", 0.5347, 0.5345, 0.4358], ["Ga", 0.7617, 0.7343, 0.4406], ["P", 0.144, 0.3683, 0.3948], ["As", 0.3746, 0.1231, 0.4008], ["P", 0.1147, 0.8796, 0.3963], ["As", 0.3743, 0.6511, 0.4004], ["P", 0.6168, 0.3802, 0.3898], ["As", 0.8798, 0.1469, 0.3911], ["P", 0.6415, 0.8667, 0.3947], ["As", 0.8719, 0.6291, 0.3858], ["Ga", 0.0153, 0.2633, 0.3485], ["Ga", 0.2532, 0.9978, 0.353], ["Ga", 0.0079, 0.7557, 0.3477], ["Ga", 0.2599, 0.5085, 0.3543], ["Ga", 0.4968, 0.2494, 0.3502], ["Ga", 0.7558, 0.005, 0.3506], ["Ga", 0.5023, 0.7489, 0.3511], ["Ga", 0.7414, 0.4959, 0.3468], ["P", 0.125, 0.125, 0.3055], ["As", 0.375, 0.375, 0.3055], ["P", 0.125, 0.625, 0.3055], ["As", 0.375, 0.875, 0.3055], ["P", 0.625, 0.125, 0.3055], ["As", 0.875, 0.375, 0.3055], ["P", 0.625, 0.625, 0.3055], ["As", 0.875, 0.875, 0.3055], ["Ga", 0.0044, 0.0, 0.2619], ["Ga", 0.2456, 0.25, 0.2619], ["Ga", 0.0044, 0.5, 0.2619], ["Ga", 0.2456, 0.75, 0.2619], ["Ga", 0.5044, 0.0, 0.2619], ["Ga", 0.7456, 0.25, 0.2619], ["Ga", 0.5044, 0.5, 0.2619], ["Ga", 0.7456, 0.75, 0.2619], ["P", 0.125, 0.375, 0.2182], ["As", 0.375, 0.125, 0.2182], ["P", 0.125, 0.875, 0.2182], ["As", 0.375, 0.625, 0.2182], ["P", 0.625, 0.375, 0.2182], ["As", 0.875, 0.125, 0.2182], ["P", 0.625, 0.875, 0.2182], ["As", 0.875, 0.625, 0.2182], ["Ga", 0.0044, 0.25, 0.1746], ["Ga", 0.2456, 0.0, 0.1746], ["Ga", 0.0044, 0.75, 0.1746], ["Ga", 0.2456, 0.5, 0.1746], ["Ga", 0.5044, 0.25, 0.1746], ["Ga", 0.7456, 0.0, 0.1746], ["Ga", 0.5044, 0.75, 0.1746], ["Ga", 0.7456, 0.5, 0.1746], ["P", 0.125, 0.125, 0.1309], ["As", 0.375, 0.375, 0.1309], ["P", 0.125, 0.625, 0.1309], ["As", 0.375, 0.875, 0.1309], ["P", 0.625, 0.125, 0.1309], ["As", 0.875, 0.375, 0.1309], ["P", 0.625, 0.625, 0.1309], ["As", 0.875, 0.875, 0.1309], ["Ga", 0.0166, 0.9868, 0.0881], ["Ga", 0.2473, 0.2534, 0.0871], ["Ga", 0.0099, 0.5051, 0.0848], ["Ga", 0.2501, 0.7397, 0.0878], ["Ga", 0.5024, 0.0065, 0.0897], ["Ga", 0.7497, 0.2444, 0.0901], ["Ga", 0.4992, 0.5034, 0.0862], ["Ga", 0.7454, 0.7515, 0.0872], ["P", 0.1498, 0.3921, 0.0424], ["As", 0.3729, 0.1235, 0.0439], ["P", 0.1369, 0.8601, 0.0437], ["As", 0.377, 0.6284, 0.0391], ["P", 0.6266, 0.3711, 0.0462], ["As", 0.8923, 0.1255, 0.05], ["P", 0.6242, 0.8847, 0.047], ["As", 0.8798, 0.6397, 0.04], ["Ga", 0.0148, 0.2681, 0.0103], ["Ga", 0.2975, 0.9507, 0.0031], ["Ga", 0.0268, 0.7421, 0.9911], ["Ga", 0.2523, 0.5269, 0.9834], ["Ga", 0.5284, 0.2244, 0.0064], ["Ga", 0.7635, 0.9993, 0.0104], ["Ga", 0.469, 0.8022, 0.0022], ["Ga", 0.786, 0.4643, 0.013], ["N", 0.9887, 0.0538, 0.7081], ["Si", 0.9237, 0.3105, 0.9393], ["O", 0.735, 0.3351, 0.6102], ["N", 0.2228, 0.3939, 0.6686], ["N", 0.8816, 0.9173, 0.5475], ["N", 0.5737, 0.6324, 0.8875], ["N", 0.8978, 0.8767, 0.7726], ["Si", 0.2262, 0.3249, 0.5432], ["N", 0.7453, 0.7502, 0.8271], ["O", 0.4982, 0.085, 0.5332], ["N", 0.1474, 0.0808, 0.6534], ["Si", 0.7012, 0.1372, 0.9302], ["Si", 0.4272, 0.5462, 0.8001], ["Si", 0.8549, 0.9088, 0.9254], ["O", 0.3245, 0.1048, 0.5912], ["Si", 0.5253, 0.3276, 0.8593], ["Si", 0.5661, 0.9839, 0.7794], ["Si", 0.278, 0.7628, 0.7958], ["Si", 0.5347, 0.3929, 0.7309], ["Si", 0.1809, 0.3426, 0.7161], ["N", 0.8995, 0.1343, 0.5999], ["O", 0.135, 0.793, 0.7929], ["Si", 0.0522, 0.5206, 0.504], ["Si", 0.7312, 0.1348, 0.8408], ["N", 0.1008, 0.8511, 0.5051], ["N", 0.6024, 0.8445, 0.5254], ["Si", 0.6007, 0.7562, 0.9191], ["Si", 0.4621, 0.5192, 0.8972], ["N", 0.1153, 0.8668, 0.7126], ["Si", 0.2191, 0.6587, 0.9161], ["Si", 0.8568, 0.1378, 0.7108], ["O", 0.3383, 0.7925, 0.8415], ["N", 0.8818, 0.3842, 0.8149], ["N", 0.0089, 0.5945, 0.5475], ["N", 0.7807, 0.0203, 0.9537], ["N", 0.0941, 0.0478, 0.8952], ["N", 0.6016, 0.856, 0.7479], ["Si", 0.5956, 0.8182, 0.6259], ["N", 0.5087, 0.3783, 0.9135], ["N", 0.9082, 0.621, 0.8768], ["Si", 0.6174, 0.6839, 0.5225], ["N", 0.6437, 0.1213, 0.4643], ["N", 0.1697, 0.7716, 0.5876], ["O", 0.3491, 0.8655, 0.678], ["N", 0.2963, 0.2222, 0.9411], ["O", 0.9499, 0.0318, 0.4795], ["N", 0.4739, 0.6713, 0.5491], ["N", 0.9879, 0.8641, 0.9518], ["Si", 0.956, 0.0044, 0.5859], ["O", 0.1266, 0.5994, 0.4667], ["N", 0.5615, 0.1691, 0.9535], ["N", 0.9664, 0.3705, 0.6336], ["Si", 0.8182, 0.0166, 0.7693], ["O", 0.7953, 0.2511, 0.9247], ["Si", 0.8409, 0.7653, 0.8683], ["Si", 0.4489, 0.8898, 0.7159], ["N", 0.4076, 0.554, 0.6333], ["O", 0.7259, 0.519, 0.8332], ["N", 0.7523, 0.7956, 0.9136], ["N", 0.8712, 0.1667, 0.7654], ["Si", 0.2522, 0.7902, 0.7074], ["O", 0.3295, 0.0055, 0.8784], ["O", 0.1451, 0.5869, 0.8794], ["N", 0.1495, 0.5414, 0.6172], ["N", 0.1623, 0.2774, 0.5904], ["N", 0.0821, 0.0156, 0.8014], ["O", 0.5753, 0.8996, 0.6729], ["O", 0.8802, 0.8005, 0.4723], ["N", 0.4508, 0.1985, 0.8701], ["N", 0.7529, 0.0266, 0.7197], ["Si", 0.1651, 0.1496, 0.9329], ["O", 0.4824, 0.8701, 0.5998], ["Si", 0.7863, 0.4824, 0.4906], ["Si", 0.0567, 0.8924, 0.7659], ["N", 0.964, 0.9089, 0.6324], ["Si", 0.5355, 0.5933, 0.664], ["Si", 0.0211, 0.5567, 0.9052], ["N", 0.7977, 0.4692, 0.545], ["N", 0.8879, 0.1429, 0.8454], ["O", 0.4876, 0.2853, 0.4955], ["N", 0.4233, 0.4844, 0.7516], ["N", 0.221, 0.1838, 0.7332], ["N", 0.321, 0.1343, 0.7995], ["Si", 0.852, 0.8024, 0.6329], ["Si", 0.0526, 0.957, 0.6712], ["O", 0.8681, 0.4777, 0.7083], ["O", 0.1269, 0.3964, 0.514], ["N", 0.6218, 0.6755, 0.6349], ["Si", 0.9976, 0.0297, 0.8511], ["Si", 0.9526, 0.8998, 0.4996], ["N", 0.7317, 0.6525, 0.7454], ["N", 0.9403, 0.6284, 0.7906], ["O", 0.4852, 0.8476, 0.9071], ["Si", 0.7297, 0.3845, 0.8065], ["N", 0.7536, 0.6966, 0.5478], ["Si", 0.3966, 0.083, 0.8415], ["Si", 0.4574, 0.4109, 0.5173], ["Si", 0.1013, 0.1523, 0.6977], ["N", 0.9164, 0.6726, 0.6123], ["N", 0.0415, 0.2193, 0.9543], ["N", 0.6055, 0.4782, 0.6911], ["Si", 0.9241, 0.3616, 0.6846], ["N", 0.3309, 0.9191, 0.5369], ["Si", 0.4357, 0.2372, 0.9222], ["Si", 0.0741, 0.6587, 0.5916], ["Si", 0.1153, 0.9226, 0.9266], ["O", 0.4895, 0.9818, 0.8232], ["N", 0.6594, 0.2795, 0.8366], ["N", 0.5364, 0.655, 0.7987], ["N", 0.4551, 0.4614, 0.844], ["Si", 0.4382, 0.5375, 0.5784], ["N", 0.1069, 0.6163, 0.9558], ["N", 0.0945, 0.2556, 0.8143], ["O", 0.6755, 0.2401, 0.5417], ["Si", 0.6895, 0.3728, 0.564], ["Si", 0.7314, 0.5089, 0.7226], ["Si", 0.6992, 0.898, 0.7019], ["Si", 0.1159, 0.3894, 0.624], ["N", 0.0397, 0.2918, 0.7106], ["Si", 0.5871, 0.7016, 0.7502], ["Si", 0.3545, 0.0767, 0.5418], ["O", 0.5786, 0.7289, 0.9683], ["Si", 0.1807, 0.1216, 0.6015], ["O", 0.503, 0.6814, 0.7085], ["N", 0.6713, 0.4083, 0.7595], ["O", 0.4384, 0.5035, 0.4799], ["N", 0.916, 0.9043, 0.8731], ["O", 0.6747, 0.0825, 0.8843], ["N", 0.7295, 0.873, 0.6077], ["N", 0.1084, 0.0145, 0.5714], ["N", 0.4657, 0.0282, 0.7402], ["Si", 0.5832, 0.1813, 0.5082], ["Si", 0.1694, 0.1478, 0.7913], ["N", 0.2509, 0.6324, 0.6998], ["Si", 0.3789, 0.1552, 0.7476], ["N", 0.2296, 0.8143, 0.9156], ["Si", 0.263, 0.5418, 0.6536], ["Si", 0.354, 0.8641, 0.8847], ["O", 0.1884, 0.0131, 0.9621], ["N", 0.8224, 0.2475, 0.6779], ["Si", 0.7426, 0.8508, 0.5542], ["Si", 0.8356, 0.728, 0.779], ["N", 0.3411, 0.82, 0.7517], ["Si", 0.8545, 0.2555, 0.6224], ["N", 0.269, 0.1914, 0.516], ["N", 0.344, 0.5753, 0.9296], ["O", 0.9786, 0.4184, 0.9098], ["O", 0.7999, 0.8081, 0.6829], ["Si", 0.4596, 0.8325, 0.5508], ["Si", 0.179, 0.8805, 0.5515], ["Si", 0.8931, 0.5372, 0.8266], ["N", 0.2885, 0.6115, 0.7943], ["N", 0.557, 0.4501, 0.5587], ["N", 0.6974, 0.0331, 0.802], ["N", 0.339, 0.4301, 0.5525], ["Si", 0.948, 0.2444, 0.806], ["O", 0.7206, 0.3656, 0.4736], ["N", 0.4688, 0.2628, 0.7339], ["Si", 0.6387, 0.643, 0.8374], ["N", 0.9295, 0.4882, 0.4743], ["Si", 0.8616, 0.6021, 0.5656], ["Si", 0.2824, 0.5492, 0.7448], ["N", 0.6723, 0.6089, 0.4747], ["N", 0.8925, 0.3707, 0.9878], ["O", 0.188, 0.4402, 0.7523]]}, "structure_after_r2scan": {"lattice_angstrom": [[11.115, 0.0, 0.0], [0.0, 11.115, 0.0], [0.0, 0.0, 31.831]], "sites_fractional": [["Ga", 0.0357, 0.0596, 0.4339], ["Ga", 0.2091, 0.1808, 0.4575], ["Ga", 0.0012, 0.498, 0.4227], ["Ga", 0.111, 0.7612, 0.4596], ["Ga", 0.5447, 0.0189, 0.4304], ["Ga", 0.719, 0.2415, 0.4353], ["Ga", 0.537, 0.5238, 0.4376], ["Ga", 0.7554, 0.7308, 0.4405], ["P", 0.1404, 0.3655, 0.3962], ["As", 0.3707, 0.121, 0.401], ["P", 0.1136, 0.8749, 0.3956], ["As", 0.3804, 0.6356, 0.3959], ["P", 0.6133, 0.378, 0.3878], ["As", 0.873, 0.1453, 0.3906], ["P", 0.6375, 0.8648, 0.3948], ["As", 0.8683, 0.6265, 0.386], ["Ga", 0.0137, 0.2605, 0.349], ["Ga", 0.2506, 0.9981, 0.3525], ["Ga", 0.0055, 0.7532, 0.348], ["Ga", 0.2516, 0.5035, 0.3531], ["Ga", 0.4932, 0.2437, 0.3501], ["Ga", 0.7514, 0.0021, 0.3506], ["Ga", 0.5037, 0.7497, 0.3499], ["Ga", 0.7403, 0.4949, 0.3464], ["P", 0.125, 0.125, 0.3055], ["As", 0.375, 0.375, 0.3055], ["P", 0.125, 0.625, 0.3055], ["As", 0.375, 0.875, 0.3055], ["P", 0.625, 0.125, 0.3055], ["As", 0.875, 0.375, 0.3055], ["P", 0.625, 0.625, 0.3055], ["As", 0.875, 0.875, 0.3055], ["Ga", 0.0044, 0.0, 0.2619], ["Ga", 0.2456, 0.25, 0.2619], ["Ga", 0.0044, 0.5, 0.2619], ["Ga", 0.2456, 0.75, 0.2619], ["Ga", 0.5044, 0.0, 0.2619], ["Ga", 0.7456, 0.25, 0.2619], ["Ga", 0.5044, 0.5, 0.2619], ["Ga", 0.7456, 0.75, 0.2619], ["P", 0.125, 0.375, 0.2182], ["As", 0.375, 0.125, 0.2182], ["P", 0.125, 0.875, 0.2182], ["As", 0.375, 0.625, 0.2182], ["P", 0.625, 0.375, 0.2182], ["As", 0.875, 0.125, 0.2182], ["P", 0.625, 0.875, 0.2182], ["As", 0.875, 0.625, 0.2182], ["Ga", 0.0044, 0.25, 0.1746], ["Ga", 0.2456, 0.0, 0.1746], ["Ga", 0.0044, 0.75, 0.1746], ["Ga", 0.2456, 0.5, 0.1746], ["Ga", 0.5044, 0.25, 0.1746], ["Ga", 0.7456, 0.0, 0.1746], ["Ga", 0.5044, 0.75, 0.1746], ["Ga", 0.7456, 0.5, 0.1746], ["P", 0.125, 0.125, 0.1309], ["As", 0.375, 0.375, 0.1309], ["P", 0.125, 0.625, 0.1309], ["As", 0.375, 0.875, 0.1309], ["P", 0.625, 0.125, 0.1309], ["As", 0.875, 0.375, 0.1309], ["P", 0.625, 0.625, 0.1309], ["As", 0.875, 0.875, 0.1309], ["Ga", 0.0144, 0.9884, 0.0875], ["Ga", 0.246, 0.2533, 0.0869], ["Ga", 0.0083, 0.5051, 0.0849], ["Ga", 0.2477, 0.74, 0.0872], ["Ga", 0.5017, 0.0065, 0.0892], ["Ga", 0.7481, 0.2449, 0.0896], ["Ga", 0.4982, 0.5029, 0.0861], ["Ga", 0.7441, 0.7516, 0.0875], ["P", 0.1434, 0.3887, 0.041], ["As", 0.3651, 0.1187, 0.0434], ["P", 0.1288, 0.856, 0.0427], ["As", 0.371, 0.6231, 0.0387], ["P", 0.6211, 0.3678, 0.0453], ["As", 0.8882, 0.1257, 0.0483], ["P", 0.6198, 0.88, 0.0465], ["As", 0.8739, 0.6347, 0.0402], ["Ga", 0.0049, 0.2704, 0.0078], ["Ga", 0.2894, 0.9443, 0.0027], ["Ga", 0.0149, 0.733, 0.9903], ["Ga", 0.2422, 0.5155, 0.9831], ["Ga", 0.5194, 0.2212, 0.0063], ["Ga", 0.7595, 0.9954, 0.0103], ["Ga", 0.4623, 0.7966, 0.0028], ["Ga", 0.7778, 0.4625, 0.011], ["N", 0.9691, 0.0491, 0.7065], ["Si", 0.9117, 0.3058, 0.9369], ["O", 0.7169, 0.332, 0.6097], ["N", 0.2035, 0.3918, 0.6683], ["N", 0.861, 0.9207, 0.5459], ["N", 0.5582, 0.6234, 0.8868], ["N", 0.8804, 0.8681, 0.7712], ["Si", 0.2115, 0.3226, 0.5436], ["N", 0.7294, 0.7408, 0.8261], ["O", 0.4829, 0.0833, 0.5324], ["N", 0.1287, 0.0771, 0.653], ["Si", 0.69, 0.1293, 0.9305], ["Si", 0.4105, 0.536, 0.8004], ["Si", 0.8408, 0.8992, 0.9254], ["O", 0.3083, 0.1029, 0.5909], ["Si", 0.51, 0.3188, 0.8599], ["Si", 0.5496, 0.9796, 0.7798], ["Si", 0.2601, 0.7573, 0.7969], ["Si", 0.5211, 0.3876, 0.7299], ["Si", 0.1638, 0.3367, 0.7161], ["N", 0.879, 0.1359, 0.596], ["O", 0.1166, 0.7827, 0.7918], ["Si", 0.0374, 0.5162, 0.5044], ["Si", 0.7144, 0.1265, 0.8416], ["N", 0.0839, 0.8569, 0.5053], ["N", 0.5852, 0.8426, 0.5242], ["Si", 0.5859, 0.7468, 0.9191], ["Si", 0.4476, 0.5101, 0.8974], ["N", 0.0962, 0.8605, 0.7118], ["Si", 0.2039, 0.6492, 0.9158], ["Si", 0.8374, 0.132, 0.7112], ["O", 0.3228, 0.7835, 0.8419], ["N", 0.8646, 0.3767, 0.8129], ["N", 0.9937, 0.5951, 0.5466], ["N", 0.7697, 0.0123, 0.9529], ["N", 0.0801, 0.0384, 0.8946], ["N", 0.5791, 0.8513, 0.7471], ["Si", 0.5768, 0.8168, 0.6264], ["N", 0.4941, 0.3693, 0.9129], ["N", 0.8951, 0.6135, 0.8747], ["Si", 0.6016, 0.6823, 0.5221], ["N", 0.6328, 0.1204, 0.464], ["N", 0.1502, 0.7714, 0.5871], ["O", 0.3318, 0.8612, 0.6788], ["N", 0.2839, 0.2127, 0.9402], ["O", 0.9326, 0.0317, 0.4763], ["N", 0.4564, 0.6688, 0.5473], ["N", 0.9746, 0.8536, 0.9503], ["Si", 0.9372, 0.0032, 0.5856], ["O", 0.111, 0.5968, 0.466], ["N", 0.5505, 0.162, 0.9533], ["N", 0.9487, 0.3669, 0.6329], ["Si", 0.8026, 0.0102, 0.7702], ["O", 0.7835, 0.243, 0.9229], ["Si", 0.8244, 0.7572, 0.868], ["Si", 0.4289, 0.8872, 0.7175], ["N", 0.3907, 0.5497, 0.6326], ["O", 0.709, 0.5106, 0.8317], ["N", 0.7365, 0.7872, 0.9124], ["N", 0.8538, 0.1612, 0.7645], ["Si", 0.2338, 0.786, 0.7082], ["O", 0.3123, 0.9955, 0.8776], ["O", 0.1307, 0.5822, 0.8776], ["N", 0.134, 0.5391, 0.6162], ["N", 0.1462, 0.2753, 0.5901], ["N", 0.065, 0.0082, 0.8005], ["O", 0.5586, 0.8958, 0.6723], ["O", 0.8815, 0.7976, 0.4689], ["N", 0.4371, 0.1892, 0.8701], ["N", 0.7348, 0.0205, 0.7198], ["Si", 0.1521, 0.1411, 0.9333], ["O", 0.4653, 0.8675, 0.5991], ["Si", 0.7743, 0.4815, 0.4905], ["Si", 0.0386, 0.8845, 0.7661], ["N", 0.9458, 0.9077, 0.6311], ["Si", 0.5178, 0.5894, 0.6642], ["Si", 0.0082, 0.5483, 0.9044], ["N", 0.7836, 0.4681, 0.5446], ["N", 0.8717, 0.1321, 0.8435], ["O", 0.4741, 0.2827, 0.494], ["N", 0.4045, 0.4725, 0.7509], ["N", 0.2047, 0.1797, 0.7326], ["N", 0.3042, 0.1294, 0.7997], ["Si", 0.8336, 0.8012, 0.633], ["Si", 0.0349, 0.9523, 0.6711], ["O", 0.8497, 0.4731, 0.7066], ["O", 0.1147, 0.3939, 0.5129], ["N", 0.5991, 0.6715, 0.6325], ["Si", 0.981, 0.02, 0.8522], ["Si", 0.9364, 0.9035, 0.4995], ["N", 0.7144, 0.6491, 0.7434], ["N", 0.9208, 0.616, 0.7884], ["O", 0.4725, 0.8393, 0.9058], ["Si", 0.7125, 0.3756, 0.806], ["N", 0.7407, 0.6971, 0.5451], ["Si", 0.3801, 0.0754, 0.8422], ["Si", 0.4423, 0.408, 0.5163], ["Si", 0.0833, 0.1466, 0.6981], ["N", 0.8994, 0.6729, 0.6111], ["N", 0.0291, 0.215, 0.952], ["N", 0.5897, 0.473, 0.6901], ["Si", 0.9071, 0.3559, 0.6845], ["N", 0.3144, 0.9177, 0.536], ["Si", 0.4241, 0.2266, 0.923], ["Si", 0.0551, 0.6556, 0.5922], ["Si", 0.1022, 0.9141, 0.9269], ["O", 0.4698, 0.9742, 0.8219], ["N", 0.6415, 0.2697, 0.8349], ["N", 0.5205, 0.6435, 0.7976], ["N", 0.4403, 0.4518, 0.8435], ["Si", 0.4228, 0.5352, 0.578], ["N", 0.0905, 0.606, 0.9535], ["N", 0.0764, 0.2505, 0.8118], ["O", 0.6635, 0.242, 0.5396], ["Si", 0.6747, 0.3721, 0.5637], ["Si", 0.7148, 0.5042, 0.7225], ["Si", 0.6797, 0.8926, 0.7026], ["Si", 0.0987, 0.3864, 0.6244], ["N", 0.0236, 0.2861, 0.7091], ["Si", 0.5697, 0.6953, 0.7502], ["Si", 0.339, 0.075, 0.5417], ["O", 0.564, 0.7167, 0.9676], ["Si", 0.1651, 0.1203, 0.6023], ["O", 0.486, 0.6738, 0.7084], ["N", 0.6556, 0.3999, 0.7582], ["O", 0.4258, 0.4965, 0.4772], ["N", 0.898, 0.8959, 0.8721], ["O", 0.6597, 0.074, 0.8846], ["N", 0.7114, 0.8687, 0.6069], ["N", 0.0909, 0.0139, 0.5712], ["N", 0.45, 0.0284, 0.7396], ["Si", 0.5689, 0.1793, 0.5082], ["Si", 0.1521, 0.1397, 0.7921], ["N", 0.2346, 0.6287, 0.6996], ["Si", 0.3589, 0.1511, 0.7485], ["N", 0.2152, 0.805, 0.9153], ["Si", 0.2464, 0.5385, 0.6538], ["Si", 0.339, 0.8552, 0.8857], ["O", 0.1758, 0.0056, 0.9613], ["N", 0.8067, 0.2403, 0.6768], ["Si", 0.7249, 0.85, 0.5538], ["Si", 0.8179, 0.72, 0.779], ["N", 0.3215, 0.8185, 0.7525], ["Si", 0.8363, 0.2535, 0.6224], ["N", 0.2549, 0.1904, 0.5155], ["N", 0.3285, 0.565, 0.9283], ["O", 0.9659, 0.4085, 0.9043], ["O", 0.7801, 0.8046, 0.6819], ["Si", 0.4424, 0.8301, 0.5504], ["Si", 0.1628, 0.8823, 0.5512], ["Si", 0.8766, 0.5279, 0.8267], ["N", 0.2756, 0.6067, 0.7926], ["N", 0.5429, 0.4494, 0.5568], ["N", 0.6805, 0.0261, 0.8018], ["N", 0.3247, 0.4283, 0.5511], ["Si", 0.9296, 0.2366, 0.8058], ["O", 0.7038, 0.3703, 0.4709], ["N", 0.4452, 0.2598, 0.7297], ["Si", 0.6219, 0.6342, 0.8373], ["N", 0.9168, 0.4825, 0.4735], ["Si", 0.8457, 0.6022, 0.565], ["Si", 0.264, 0.5432, 0.7444], ["N", 0.6613, 0.6076, 0.4737], ["N", 0.886, 0.3758, 0.9834], ["O", 0.168, 0.4365, 0.7514]]}, "definitions": "The barrier for holes is the channel's valence edge less the insulator's, and that for electrons is the insulator's conduction edge less the channel's. By our own rule, the glass's valence edge passes over one filled level for every 20 anions, which in oxides usually puts it 0.2 to 0.7 eV under the highest, and with nitrogen can put it further. Its conduction edge passes over up to as many empty levels that are spread over fewer than ten atoms.", "run_times": ["r²SCAN and HSE06 on the channel's crystal in our DFT code (8 atoms): 49 s on 16 vCPUs (AMD EPYC).", "melt, quench and vibrations of the glass with PET-MAD, 6 runs (129 atoms): 2,822 to 3,154 s each on 4 vCPUs (AMD EPYC).", "r²SCAN relaxation of the glass in our DFT code, 5 runs (129 atoms): 83 to 142 s each on 16 vCPUs (AMD EPYC, Intel Xeon).", "levels of the glass in our DFT code, once with HSE06 and twice with dielectric-dependent PBE0, 5 runs (129 atoms): 141 to 441 s each on 16 vCPUs (AMD EPYC, Intel Xeon).", "r²SCAN relaxation of the glass in our DFT code, with no result: 363 s on 16 vCPUs (Intel Xeon).", "melt and quench of the insulator on the channel with PET-MAD, 10 runs (253 atoms): 692 to 1,811 s each on 16 vCPUs (AMD EPYC, Intel Xeon).", "r²SCAN relaxation of the stack in our DFT code, 10 runs (253 atoms): 152 to 381 s each on 16 vCPUs (AMD EPYC, Intel Xeon)."]}